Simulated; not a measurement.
{"formula": "ScPtSi", "space_group": "Pnma", "property": "thermal expansion", "method": {"name": "the quasi-harmonic approximation to first order (Grüneisen's relation), by finite displacements in r²SCAN", "program": "The DFT code for the forces and stresses, with our own scripts for the phonons and their sums", "known_error": "In our test of r²SCAN on 24 metals, mostly elements, the mean coefficient near 300 K was typically 10% from the measured one, and nine in ten were within 27%, while along an axis r²SCAN and PBEsol differed by up to 7 × 10⁻⁶/K in seven metals, and by 17 in a layered one."}, "notes": ["The phonons are frozen waves at 4 special wavevectors, in supercells of up to 24 atoms, with the crystal pulled and pushed by up to 0.8%.", "The modes and the stiffness are kept as at 0 K, so above 300 K a real crystal's coefficient usually rises further than these do.", "The full quasi-harmonic approximation, which lets the crystal soften as it swells and here, as a simplification, takes each frequency as a straight line in the strain, is no surer than the first order.", "In our test, a finer set of wavevectors typically moved the Grüneisen parameter of a group of modes by under 0.1, but by up to 0.4, and its mean frequency by up to 6%.", "The listed modes are at the volume of 0 K, and their Grüneisen parameters are for pressure from all sides. A single mode's is less sure than a group's, above all at a low frequency.", "In a metal the axes are much less sure than their mean.", "Left out are defects, melting and other changes of phase, and any anharmonicity beyond the modes' shift with strain.", "A mean coefficient is over the directions, and at one temperature unless a range is named. The bulk moduli are Reuss's bound. Those at 0 and 300 K are the static lattice's at those temperatures' volumes, so they have only the softening that comes from swelling. The modes are grouped by frequency, and their Grüneisen parameters are weighted by heat capacity. Those, the thermal pressures and any compliances are at the volume of 0 K with zero-point motion, and the mean coefficient is the thermal pressure over three times the modulus there.", "Wavevectors q are in the reciprocal axes of the conventional cell.", "The values leave out spin–orbit coupling."], "values": {"mean_linear_expansion_at_300_K_1e-6_per_K": 8.8, "expansion_by_axis_at_300_K_1e-6_per_K": {"a": 10.5, "b": 8.9, "c": 6.9}, "thermal_pressure_by_axis_at_300_K_MPa_per_K": {"a": 3.8, "b": 4.4, "c": 4.3}, "compliances_at_0_K_per_TPa": {"S11": 5.41, "S22": 5.74, "S33": 6.06, "S12": -0.81, "S13": -1.45, "S23": -3.12}, "mean_linear_expansion_by_temperature_1e-6_per_K": {"100 K": 5.1, "200 K": 7.9, "300 K": 8.8, "400 K": 9.1, "500 K": 9.3, "700 K": 9.5, "1000 K": 9.6, "1300 K": 9.7}, "mean_linear_expansion_from_300_to_1000_K_1e-6_per_K": 9.4, "fully_quasi_harmonic_expansion_at_300_K_1e-6_per_K": 9.2, "mean_gruneisen_parameter_at_300_K": 1.77, "mean_frequency_by_third_of_the_modes_cm-1": {"lowest": 93, "middle": 186, "highest": 321}, "gruneisen_parameter_by_third_of_the_modes": {"lowest": 1.4, "middle": 2.1, "highest": 1.8}, "part_of_mean_expansion_by_third_of_the_modes_1e-6_per_K": {"lowest": 2.5, "middle": 3.5, "highest": 2.6}, "thermal_pressure_at_300_K_MPa_per_K": 4.1, "zero_point_swelling_percent_of_volume": 0.42, "volume_at_300_K_Å3_per_atom": 16.73, "density_at_300_K_g_per_cm3": 8.87, "static_bulk_modulus_GPa": 157, "bulk_modulus_at_0_K_GPa": 155, "bulk_modulus_at_300_K_GPa": 152, "heat_capacity_at_constant_pressure_at_300_K_J_per_K_mol_atoms": 23.4, "specific_heat_at_300_K_J_per_g_K": 0.261, "electrons_part_of_heat_capacity_J_per_K_mol_atoms": 0.3, "calculated_wavevectors": [{"at": "q = (0, 0, 1/2)", "percent_of_zone": 25.0, "modes_as_cm-1_and_gruneisen_parameter": [[57, 1.0], [57, 1.0], [65, 1.4], [65, 1.4], [92, 1.5], [92, 1.5], [98, 1.5], [98, 1.5], [103, 1.8], [103, 1.8], [116, 1.5], [116, 1.5], [146, 2.4], [146, 2.4], [180, 2.23], [180, 2.23], [181, 2.12], [181, 2.12], [193, 2.06], [193, 2.06], [197, 2.01], [197, 2.01], [221, 2.07], [221, 2.07], [259, 2.05], [259, 2.05], [277, 1.85], [277, 1.85], [330, 1.8], [330, 1.8], [344, 1.8], [344, 1.8], [345, 1.63], [345, 1.63], [363, 1.63], [363, 1.63]]}, {"at": "q = (1/2, 0, 1/2)", "percent_of_zone": 25.0, "modes_as_cm-1_and_gruneisen_parameter": [[73, 1.3], [73, 1.3], [74, 1.9], [74, 1.9], [81, 1.0], [81, 1.0], [82, 0.9], [82, 0.9], [109, 2.2], [109, 2.2], [113, 1.3], [113, 1.3], [155, 2.1], [155, 2.1], [181, 2.24], [181, 2.24], [190, 1.75], [190, 1.75], [196, 2.01], [196, 2.01], [198, 2.28], [198, 2.28], [219, 2.08], [219, 2.08], [239, 2.11], [239, 2.11], [272, 1.82], [272, 1.82], [335, 1.83], [335, 1.83], [337, 1.78], [337, 1.78], [347, 1.67], [347, 1.67], [362, 1.6], [362, 1.6]]}, {"at": "q = (0, 1/2, 1/2)", "percent_of_zone": 25.0, "modes_as_cm-1_and_gruneisen_parameter": [[72, 1.0], [72, 1.0], [84, 1.6], [84, 1.6], [91, 1.3], [91, 1.3], [100, 1.4], [100, 1.4], [110, 1.8], [110, 1.8], [128, 1.7], [128, 1.7], [156, 2.0], [156, 2.0], [160, 2.2], [160, 2.2], [171, 2.6], [171, 2.6], [194, 1.91], [194, 1.91], [205, 1.94], [205, 1.94], [223, 2.02], [223, 2.02], [242, 2.15], [242, 2.15], [272, 2.0], [272, 2.0], [332, 1.81], [332, 1.81], [350, 1.79], [350, 1.79], [369, 1.47], [369, 1.47], [385, 1.53], [385, 1.53]]}, {"at": "q = (1/2, 1/2, 1/2)", "percent_of_zone": 25.0, "modes_as_cm-1_and_gruneisen_parameter": [[83, 0.9], [83, 0.9], [83, 0.9], [83, 0.9], [92, 1.6], [92, 1.6], [92, 1.6], [92, 1.6], [119, 1.6], [119, 1.6], [119, 1.6], [119, 1.6], [162, 2.1], [162, 2.1], [162, 2.1], [162, 2.1], [184, 2.18], [184, 2.18], [184, 2.18], [184, 2.18], [203, 2.03], [203, 2.03], [203, 2.03], [203, 2.03], [255, 2.03], [255, 2.03], [255, 2.03], [255, 2.03], [342, 1.8], [342, 1.8], [342, 1.8], [342, 1.8], [375, 1.51], [375, 1.51], [375, 1.51], [375, 1.51]]}]}, "structure": {"cell": {"a": 6.608, "b": 4.139, "c": 7.271}, "sites": [["Sc", "4c", 0.0023, 0.25, 0.2012], ["Pt", "4c", 0.2995, 0.25, 0.9159], ["Si", "4c", 0.1913, 0.25, 0.5923]], "relaxed_in": "r²SCAN", "starting_structure": "a calculated one from the Materials Project"}, "ground_state": {"method": "r²SCAN", "program": "dft", "energy_above_hull_meV_per_atom": 0, "magnetic_order": "none"}, "notes_on_the_results": {"notes": ["The wavevectors were chosen by the learned potentials PET-OMAD and PET-MAD, which give 10.1 and 10.7 × 10⁻⁶/K for the mean coefficient at 300 K, on structures that the potentials relaxed and DFT didn't. In our tests such a set typically missed a denser one's mean coefficient by 1%, and one time in ten by 4%, and an axis by three times as much.", "No mode at these wavevectors has a negative Grüneisen parameter.", "In DFT the crystal has no imaginary mode at the wavevectors that were calculated for these numbers, near the volume that zero-point motion gives it. The electrons are smeared by 0.25 eV, which can hide an instability that comes from states near the Fermi level. The crystal is stable throughout the zone in the learned potentials PET-OMAD, PET-MAD and PET-OMat, on structures that the potentials relaxed and DFT didn't.", "A separate calculation of its harmonic spectrum, by frozen waves, found no imaginary mode at its own wavevectors."]}, "run_times": {"this_property": ["The learned potential PET-OMAD, relaxation, and quasi-harmonic phonons in supercells (12-atom unit cell): 87 s on 4 vCPUs (Intel Xeon).", "The learned potential PET-MAD, relaxation, and quasi-harmonic phonons in supercells (12-atom unit cell): 1.8 min on 4 vCPUs (Intel Xeon).", "The learned potential PET-OMat, relaxation, and quasi-harmonic phonons in supercells (12-atom unit cell): 87 s on 4 vCPUs (Intel Xeon).", "r²SCAN single point, 28 runs (12 atoms, 320 k-points): 28 to 66 s each on 4 vCPUs, summing to 26 min.", "r²SCAN single point, 132 runs (24 atoms): from 16 s to 69 s (both of those: 80 k-points) on 16 vCPUs, summing to 61 min.", "Together these used 18 vCPU-hours."]}}